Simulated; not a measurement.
{"guest": "As", "face": "IrSi(011)", "about": "As in place of Si, from the face inwards. That bears on whether it gathers at the face of a growing film of IrSi, or is buried in it. The face was cut from the crystal with a = 5.56, b = 3.29, c = 6.27 Å, with Si outermost.", "method": "Plane-wave PAW DFT in VASP 6.6.1, with its usual datasets at 450 eV. rev-vdW-DF2 made the structures, from the proposals of the learned potential PET-MAD. RPBE, BEEF-vdW and r²SCAN+rVV10 are single points on those, with all lengths scaled to each one's own lattice. The face is an ideal one, in a small cell with no other defect, and energies are electronic unless they say otherwise. The slab is Ir32Si32, 10.3 Å thick with its lowest 20 atoms held, in a cell of 0.79 nm² by 24.1 Å. Its k-mesh is 3×3 for structures and 4×4 shifted for energies, which are extrapolated from a Gaussian smearing of 0.2 eV, and have a dipole correction. The slab's runs have no spin, and each state was tested for a magnet from one start in rev-vdW-DF2. Against rev-vdW-DF2's, lengths are +0.6% in RPBE, +0.3% in BEEF-vdW, -0.5% in r²SCAN+rVV10. The guest is counted from AsH3 less 3/2 H2, in the gas, and the atom that it replaces from solid Si, which needn't be in equilibrium with this compound.", "search": "One Si atom was replaced in each of 4 of its planes. At each site, PET-MAD relaxed 32 starts up to 1.5 Å off the site, and DFT the lowest one or two that stayed within 2.4 Å of it and left the other atoms on theirs. Any structure in which whole planes of the film had slid was set aside, even if lower, since these values are for the unfaulted film. The guest may be lower between the atoms, on top of the face, or where a neighbour has filled the site, none of which is sought here, and nor is any barrier.", "known_errors": ["Our check against measurements, mostly quoted ones, had only lone atoms in pure metals, with no halogen and only two on a lattice site. It added the interstitials' zero-point energies. For the deepest H's energy against the enthalpy of solution in the bulk, in 14 cases (H), rev-vdW-DF2 was off by a mean 0.11 eV (24% of their mean size), and by 21% in the changes between them, which met our mark. The first figure is 42% in RPBE, 52% in BEEF-vdW and 23% in r²SCAN+rVV10. For the face's state against the deepest, beside the enthalpy of segregation, in 15 cases (C, S, Si and H), rev-vdW-DF2 was off by a mean 0.29 eV (23% of their mean size), and by 56% in the changes between them, which missed our mark. The first figure is 25% in RPBE, 25% in BEEF-vdW and 30% in r²SCAN+rVV10. Those on a lattice site were off by 0.70 eV (50%) and 0.75 eV (79%), against measurements that we had marked beforehand as weak.", "In random samples, the differences between a case's states and tops moved by a mean 0.01 eV (1% of their mean size) and at most 0.10 eV, in 174 cases, with two more k-points each way in rev-vdW-DF2. Lone atoms' formation energies then moved by a mean 0.01 eV (1% of their mean size) and at most 0.14 eV, in 171 cases. The Bader charges' grid wasn't tested.", "Our DFT code, a second code with its own datasets, differed on the energies between states and tops by a mean 0.02 eV (1% of their mean size) and at most 0.14 eV, in 122 cases, and in r²SCAN+rVV10 by a mean 0.02 eV (1% of their mean size) and at most 0.15 eV, in 122 cases. It didn't repeat the formation energies.", "On lattice sites, a larger slab moved those differences in rev-vdW-DF2 by a mean 0.11 eV (13% of their mean size) and at most 0.53 eV, in 18 cases, and the formation energies by a mean 0.09 eV (5% of their mean size) and at most 0.59 eV, in 20 cases.", "Between the atoms, a larger slab moved those differences in rev-vdW-DF2 by a mean 0.08 eV (4% of their mean size) and at most 0.37 eV, in 9 cases, and the formation energies by a mean 0.05 eV (4% of their mean size) and at most 0.20 eV, in 9 cases.", "With three times the starts, on the same potential, 1 of 119 states and 1 of 15 tops were new or over 0.05 eV lower."], "sites": [{"site_under_the_outermost_atoms_Å": 0.0, "the_guest_lies": "in the site", "formation_energy_eV": {"rev-vdW-DF2": -0.79, "RPBE": -0.33, "BEEF-vdW": -0.74, "r²SCAN+rVV10": -0.63, "range": "0.46 eV, 74% of their mean size", "signs": "agree"}, "energy_over_that_at_4.5_Å_eV": {"rev-vdW-DF2": -0.9, "RPBE": -0.93, "BEEF-vdW": -1.04, "r²SCAN+rVV10": -0.94, "range": "0.14 eV, 15% of their mean size", "signs": "agree"}, "in_rev-vdW-DF2": {"move_off_the_site_Å": 0.42, "height_over_the_clean_face's_outermost_atoms_Å": 0.42, "nearest_neighbours_Å": {"Ir": [2.55, 2.58, 2.59, 2.63], "Si": [2.78]}, "bader_charge_e": 0.17, "largest_move_of_a_film_atom_Å": 0.12, "it_and_its_neighbours_Å": "As 0.00 0.00 0.42; Ir -2.27 0.46 -0.66; Ir 2.30 0.52 -0.65; Ir 1.05 -1.99 -0.86; Ir -0.13 2.28 -0.88; Si -1.25 -1.55 -1.52"}}, {"site_under_the_outermost_atoms_Å": 1.5, "the_guest_lies": "in the site", "formation_energy_eV": {"rev-vdW-DF2": 0.09, "RPBE": 0.59, "BEEF-vdW": 0.26, "r²SCAN+rVV10": 0.29, "range": "0.50 eV, 163% of their mean size", "signs": "agree"}, "energy_over_that_at_4.5_Å_eV": {"rev-vdW-DF2": -0.01, "RPBE": -0.01, "BEEF-vdW": -0.05, "r²SCAN+rVV10": -0.02, "range": "0.04 eV, of values near zero", "signs": "too near zero to tell"}, "in_rev-vdW-DF2": {"move_off_the_site_Å": 0.19, "height_over_the_clean_face's_outermost_atoms_Å": -1.51, "nearest_neighbours_Å": {"Ir": [2.49, 2.5, 2.51, 2.51, 2.51, 2.68], "Si": [2.67, 2.94]}, "bader_charge_e": 0.24, "largest_move_of_a_film_atom_Å": 0.27, "it_and_its_neighbours_Å": "As 0.00 0.00 -1.51; Ir -0.09 2.37 -0.76; Ir 0.92 -2.16 -0.64; Ir 2.25 0.41 -0.48; Ir -2.27 0.47 -0.55; Ir -0.44 -0.97 -3.78; Si -1.32 -1.64 0.13; Ir 0.92 1.52 -3.52; Si -2.65 -0.59 -2.65"}}, {"site_under_the_outermost_atoms_Å": 2.7, "the_guest_lies": "in the site", "formation_energy_eV": {"rev-vdW-DF2": 0.35, "RPBE": 0.85, "BEEF-vdW": 0.53, "r²SCAN+rVV10": 0.57, "range": "0.50 eV, 87% of their mean size", "signs": "agree"}, "energy_over_that_at_4.5_Å_eV": {"rev-vdW-DF2": 0.25, "RPBE": 0.24, "BEEF-vdW": 0.22, "r²SCAN+rVV10": 0.26, "range": "0.04 eV, 16% of their mean size", "signs": "agree"}, "in_rev-vdW-DF2": {"move_off_the_site_Å": 0.12, "height_over_the_clean_face's_outermost_atoms_Å": -2.58, "nearest_neighbours_Å": {"Ir": [2.44, 2.48, 2.5, 2.53, 2.58, 2.61], "Si": [2.84, 2.97]}, "bader_charge_e": 0.39, "largest_move_of_a_film_atom_Å": 0.27, "it_and_its_neighbours_Å": "As 0.00 0.00 -2.58; Ir 0.46 1.06 -0.43; Ir -0.97 2.09 -3.51; Ir 0.15 -2.34 -3.44; Ir 2.26 -0.44 -3.62; Ir -0.85 -1.46 -0.63; Ir -2.31 -0.43 -3.72; Si 1.30 1.64 -4.50; Si 2.67 0.62 -1.43"}}, {"site_under_the_outermost_atoms_Å": 4.5, "the_guest_lies": "in the site", "formation_energy_eV": {"rev-vdW-DF2": 0.1, "RPBE": 0.61, "BEEF-vdW": 0.3, "r²SCAN+rVV10": 0.31, "range": "0.51 eV, 155% of their mean size", "signs": "agree"}, "in_rev-vdW-DF2": {"move_off_the_site_Å": 0.28, "height_over_the_clean_face's_outermost_atoms_Å": -4.46, "nearest_neighbours_Å": {"Ir": [2.46, 2.49, 2.51, 2.53, 2.62, 2.65], "Si": [2.84, 2.89]}, "bader_charge_e": 0.28, "largest_move_of_a_film_atom_Å": 0.37, "it_and_its_neighbours_Å": "As 0.00 0.00 -4.46; Ir -0.41 -0.96 -6.69; Ir 1.01 -2.07 -3.51; Ir -2.23 0.45 -3.40; Ir -0.15 2.37 -3.60; Ir 2.33 0.46 -3.35; Ir 0.94 1.54 -6.41; Si -1.30 -1.62 -2.52; Si -2.62 -0.55 -5.55"}}], "doubts": ["Some of these results are doubtful; see the notes after them."], "notes_on_the_results": {"doubts": ["The state at 4.5 Å has a whole plane of the film shifted sideways by 0.3 Å, so its energy may depend on the slab's size."]}, "run_times": ["rev-vdW-DF2 single points on a crystal at several volumes in VASP, 2 runs (2 to 8 atoms): 395 to 931 s each on 16 vCPUs (AMD EPYC).", "RPBE single points on a crystal at several volumes in VASP, 2 runs (2 to 8 atoms): 23 to 225 s each on 16 vCPUs (AMD EPYC).", "BEEF-vdW single points on a crystal at several volumes in VASP, 2 runs (2 to 8 atoms): 395 to 875 s each on 16 vCPUs (AMD EPYC).", "r²SCAN+rVV10 single points on a crystal at several volumes in VASP, 2 runs (2 to 8 atoms): 367 to 589 s each on 16 vCPUs (AMD EPYC).", "a search with the learned potential PET-MAD, 5 runs (64 atoms): 57 to 87 s each on 16 vCPUs (AMD EPYC).", "rev-vdW-DF2 relaxation of a slab in VASP, with the learned potential PET-MAD choosing the steps, 7 runs (64 atoms): 703 to 2,220 s each on 16 vCPUs (AMD EPYC, Intel Xeon).", "rev-vdW-DF2 single point on a slab in VASP, with Bader's charges by critic2, 5 runs (64 atoms): 498 to 719 s each on 16 vCPUs (AMD EPYC).", "RPBE, BEEF-vdW and r²SCAN+rVV10 single points on a slab in VASP, 5 runs (64 atoms): 1,729 to 3,061 s each on 16 vCPUs (AMD EPYC, Intel Xeon).", "rev-vdW-DF2 test for spin in VASP, 5 runs (64 atoms): 1,199 to 1,489 s each on 16 vCPUs (AMD EPYC, Intel Xeon).", "rev-vdW-DF2 relaxation of a molecule, and its single points in four functionals, in VASP, 2 runs (2 to 4 atoms): 132 to 254 s each on 16 vCPUs (AMD EPYC)."]}